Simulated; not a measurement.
{"formula": "MnRuIr3", "space_group": "C2/m", "property": "Mössbauer parameters", "of": {"nucleus": "193Ir"}, "method": {"name": "r²SCAN", "program": "dft", "known_error": "These runs use the DFT code's usual PAW data, as the ground state did."}, "notes": ["The hyperfine field rests on the calculated magnetic order, leaves out its orbital and dipolar parts, which can be as large, and isn't given as a value. It has hardly been tested at this nucleus, and may be several times off.", "Spin–orbit coupling is left out, which can move the gradients at and beside Ir. In our tests it moved some heavy elements' by next to nothing, and Bi's in Bi₂Se₃ by over half.", "The gradients are those of the magnetic state, whose order, uneven filling of the orbitals or slight distortion can give a site a gradient or an asymmetry that the structure's symmetry forbids.", "Where the asymmetry is near 1, the signs and Vzz's axis say little.", "The remaining notes are on the crystal's structure and ground state.", "r²SCAN can give a metal moments that are too large, or that the real one lacks, and can choose the wrong order."], "caution": "Some of these results are doubtful; see the notes after them.", "structure": {"cell": {"a": 13.689, "b": 3.837, "c": 5.385, "beta": 100.59}, "sites": [["Mn", "4i", 0.1999, 0, 0.3493], ["Ru", "4i", 0.401, 0, 0.958], ["Ir", "4i", -0.0003, 0, 0.2454], ["Ir", "4i", 0.2, 0, 0.8501], ["Ir", "4i", 0.3983, 0, 0.4529]], "relaxed_in": "r²SCAN", "starting_structure": "a calculated one from the Alexandria database"}, "values": {"sites": {"Ir1": {"isomer_shift_mm_per_s": 0.61, "quadrupole_splitting_mm_per_s": -0.12, "Vzz_1e21_V_per_m2": -0.69, "asymmetry": 0.91, "Vzz_axis": "at 16° to its shortest bond (to Ir)", "contact_hyperfine_field_T": null}, "Ir2": {"isomer_shift_mm_per_s": 0.65, "quadrupole_splitting_mm_per_s": 1.07, "Vzz_1e21_V_per_m2": 6.86, "asymmetry": 0.3, "Vzz_axis": "at 46° to its shortest bond (to Ru)", "contact_hyperfine_field_T": null}, "Ir3": {"isomer_shift_mm_per_s": 0.44, "quadrupole_splitting_mm_per_s": 0.48, "Vzz_1e21_V_per_m2": 3.08, "asymmetry": 0.14, "Vzz_axis": "at 40° to its shortest bond (to Mn)", "contact_hyperfine_field_T": null}}, "mean_isomer_shift_mm_per_s": 0.57}, "ground_state": {"method": "r²SCAN", "program": "dft", "energy_above_hull_meV_per_atom": 52, "magnetic_order": "antiferromagnetic"}, "notes_on_the_results": {"notes": ["The parameters are for atoms at rest. Velocities are for the γ ray of 73 keV. The splitting has the sign of eQVzz, for the ground level's tabulated quadrupole moment Q of +751 mb (Stone, IAEA, INDC(NDS)-0833, 2021). A site's number counts its element's sites in the structure's order.", "At Ir1, a coarser mesh of k-points changes the quadrupole splitting by 0.01 mm/s.", "At Ir1 the calculation gives a contact hyperfine field of size 10.4 T.", "At Ir2 the calculation gives a contact hyperfine field of size 7.0 T.", "At Ir3 the calculation gives a contact hyperfine field of size 4.2 T.", "By Löwdin's projections in the DFT code, Ir1's d orbitals hold 7.84 electrons, and dxy + dx²−y² − (dxz + dyz)/2 − dz² is +0.04, with z along the axis of Vzz; Ir2's d orbitals hold 7.93 electrons, and dxy + dx²−y² − (dxz + dyz)/2 − dz² is −0.07, with z along the axis of Vzz; Ir3's d orbitals hold 7.94 electrons, and dxy + dx²−y² − (dxz + dyz)/2 − dz² is −0.06, with z along the axis of Vzz. These counts move charge from anions to cations, so they compare only between sites with like neighbours, and to about 0.03 electron. A positive imbalance makes Vzz more positive, but uneven p orbitals, which aren't counted, often outweigh it.", "The isomer shift is against Ir metal, from the density at the nucleus by a straight line that is fitted to the measured shifts of 7 sites. So few sites make the known error itself unsure, and five of them are complex ions, which we calculated in salts of our own choice."]}, "run_times": {"this_property": ["r²SCAN single point with electric field gradients (20 atoms, 660 k-points, spin-polarised): 6.2 min on 16 vCPUs (Intel Xeon).", "r²SCAN single point with electric field gradients on a coarser k-mesh as a check (20 atoms, 336 k-points, spin-polarised): 3.3 min on 16 vCPUs (Intel Xeon).", "r²SCAN single point (20 atoms, 378 k-points, spin-polarised): 4.8 min on 16 vCPUs (Intel Xeon).", "Together these used 3.8 vCPU-hours."]}}